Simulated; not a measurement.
{"formula": "MnNbTe4", "space_group": "P2/m", "property": "magnetic ground state among collinear orders", "method": {"name": "r²SCAN+rVV10", "program": "dft", "known_error": "On metals of V to Ni other than oxides and halides in our tests, it told rightly whether a magnet has a net moment or is an antiferromagnet in 82 of 96, made strong magnets' net moments 14% too large on average, and gave moments to 13 of 22 that have no magnetic order. Its competing phases and elements may have used any of our builds. Put on one zero, their energies agreed within 0.13 meV per atom in nine of ten, but about one magnetic run in fifty ended in another state."}, "notes": ["The moments are spins alone, and a site's is that within a sphere whose radius is about 0.4 of its atom's shortest bond.", "A label such as Te1 counts that element's sites, in the structure's order.", "The values with spin–orbit coupling rest on a further run, with no atom moved and the spins started along c. All the others leave it out.", "The polarisation is averaged over about 0.1 eV.", "Moments that are too large can reverse the polarisation's sign, as they do in iron.", "In our tests, without rVV10, r²SCAN made most magnetic metals' net moments too large, a few by over half. A weak moment can be several times too large, and even a large one may not be real."], "caution": "Some of these results are doubtful; see the notes after them.", "values": {"magnetic_order": "ferromagnetic", "kind_of_order_is_decided_in_this_method": false, "net_moment_μB_per_formula_unit": 4.14, "magnetisation_T": 0.29, "site_moments_μB": {"Mn": 3.82, "Nb": 0.68, "Te1": -0.12, "Te2": -0.13}, "spin_polarisation_at_fermi_level_percent": 61, "with_spin_orbit": {"sizes_of_spin_moments_μB": {"Mn": 3.83, "Nb": 0.7}, "net_spin_moment_μB_per_formula_unit": 4.24}, "without_it_on_the_same_k_points": {"sizes_of_spin_moments_μB": {"Mn": 3.82, "Nb": 0.69}, "net_spin_moment_μB_per_formula_unit": 4.18}, "list_of_orders": [{"order": "parallel spins", "energy_meV_per_magnetic_atom": 0}, {"order": "spins opposed in none of the Mn–Mn pairs at 3.80 Å, half at 6.42 Å and none at 6.82 Å", "energy_meV_per_magnetic_atom": 5.5}, {"order": "spins opposed in none of the Mn–Mn pairs at 3.80 Å, all at 6.42 Å and none at 6.82 Å", "energy_meV_per_magnetic_atom": 9.6}, {"order": "spins opposed in all of the Mn–Mn pairs at 3.80 Å, all at 6.42 Å and all at 6.82 Å (no moment on Nb)", "energy_meV_per_magnetic_atom": 26}]}, "structure": {"cell": {"a": 6.834, "b": 3.802, "c": 6.391, "beta": 90.52}, "sites": [["Mn", "1a", 0, 0, 0], ["Nb", "1e", 0.5, 0.5, 0], ["Te", "2m", 0.3337, 0, 0.2661], ["Te", "2n", 0.1604, 0.5, 0.752]], "relaxed_in": "r²SCAN+rVV10", "starting_structure": "a calculated one from the Alexandria database"}, "ground_state": {"method": "r²SCAN+rVV10", "program": "dft", "energy_above_hull_meV_per_atom": 65}, "notes_on_the_results": {"notes": ["By their coarse meshes of k-points, the list's energies can be several meV off.", "The magnetic order is undecided, since the lowest states are too close to rank with confidence. One of them has opposed spins and no net moment, and the values are for another.", "This is the lowest state found from 16 collinear starts. The list's distances and energies, per Mn or Nb atom, are from rougher runs with fewer k-points, on the structure relaxed from parallel spins. With the two compared states relaxed and with the full k-points, the best other state of short period (spins opposed in none of the pairs at 3.80 Å, all at 6.42 Å and none at 6.82 Å) lies 9.1 meV per Mn or Nb atom higher. An order that turns over less often, as with two layers up and two down, or unevenly, as with one spin in four, lies closer to parallel spins, at +4.0 meV per Mn or Nb atom with the full k-points, but isn't counted as the best other state. The list leaves out further states, from +44 up."]}}